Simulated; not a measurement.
{"series": "Loss of L from NbCl5L as a neutral molecule, in the gas", "what_changes": "the ligand L", "about": "These values are gathered from the members' own records, and the series may have further members that aren't given here. A pair of members is compared in the methods that have both. The methods disagree on it if two put it in opposite orders, each by more than any stated margin, and it's otherwise too close to tell if one is within that margin. Signs are counted likewise. A percentage is null where the mean size is within the margin. Agreement between methods doesn't show that they're right.", "quantities": [{"quantity": "the reaction's enthalpy at 298 K, in kJ/mol", "methods_and_checks": ["Single points, in Gaussian bases, on PBE0-D3(BJ) structures, with shared vibrational and spin–orbit terms. CCSD(T) is in a triple-zeta basis, with MP2's correction to quadruple zeta. A member may never have been made. The check that follows covers only the members that are marked as within it. On 25 measured binding enthalpies of neutral ligands (mostly CO on transition metals, and amines and ethers on group 13), ωB97M-V is off by a mean of 13 kJ/mol (12%), and misses the marks that were set beforehand."], "members": [{"member": "NbCl5(C2H4) (L = C2H4, ethylene)", "ωB97M-V": 25.1, "PBE0-D3(BJ)": 24.7, "r²SCAN-D4": 21.9, "ωB97M(2)": 26.5, "CCSD(T)": 23.8}, {"member": "NbCl5(CO) (L = CO, carbonyl)", "ωB97M-V": 28.3, "PBE0-D3(BJ)": 36.6, "r²SCAN-D4": 36.7, "ωB97M(2)": 33.6, "CCSD(T)": 29.6}, {"member": "NbCl5(PH3) (L = PH3, phosphine)", "ωB97M-V": 54.6, "PBE0-D3(BJ)": 61.9, "r²SCAN-D4": 53.0, "ωB97M(2)": 59.7, "CCSD(T)": 57.4}, {"member": "NbCl5(PMe3) (L = PMe3, trimethylphosphine)", "ωB97M-V": 126.4, "PBE0-D3(BJ)": 133.1, "r²SCAN-D4": 122.0, "ωB97M(2)": 131.2, "CCSD(T)": 129.1}, {"member": "NbCl5(AsH3) (L = AsH3, arsine)", "ωB97M-V": 40.7, "PBE0-D3(BJ)": 46.0, "r²SCAN-D4": 35.7, "ωB97M(2)": 47.5, "CCSD(T)": 43.4}, {"member": "NbCl5(NH3) (L = NH3, ammine)", "ωB97M-V": 107.3, "PBE0-D3(BJ)": 104.7, "r²SCAN-D4": 102.9, "ωB97M(2)": 108.9, "CCSD(T)": 107.2}, {"member": "NbCl5(NH2Me) (L = NH2Me, methylamine)", "ωB97M-V": 120.9, "PBE0-D3(BJ)": 116.7, "r²SCAN-D4": 115.0, "ωB97M(2)": 124.4, "CCSD(T)": 123.6}, {"member": "NbCl5(NHMe2) (L = NHMe2, dimethylamine)", "ωB97M-V": 118.9, "PBE0-D3(BJ)": 112.3, "r²SCAN-D4": 110.3, "ωB97M(2)": 124.3, "CCSD(T)": 124.8}, {"member": "NbCl5(NMe3) (L = NMe3, trimethylamine)", "ωB97M-V": 93.4, "PBE0-D3(BJ)": 85.3, "r²SCAN-D4": 82.8, "ωB97M(2)": 100.5, "CCSD(T)": 102.2}, {"member": "NbCl5(py) (L = py, pyridine)", "ωB97M-V": 111.1, "PBE0-D3(BJ)": 106.6, "r²SCAN-D4": 104.7, "ωB97M(2)": 117.7, "CCSD(T)": 116.4}, {"member": "NbCl5(NCMe) (L = NCMe, acetonitrile)", "ωB97M-V": 69.4, "PBE0-D3(BJ)": 68.7, "r²SCAN-D4": 69.0, "ωB97M(2)": 73.4, "CCSD(T)": 70.5}, {"member": "NbCl5(OH2) (L = OH2, aqua)", "ωB97M-V": 65.3, "PBE0-D3(BJ)": 59.0, "r²SCAN-D4": 63.3, "ωB97M(2)": 65.0, "CCSD(T)": 62.4}, {"member": "NbCl5(OMe2) (L = OMe2, dimethyl ether)", "ωB97M-V": 76.6, "PBE0-D3(BJ)": 66.0, "r²SCAN-D4": 68.5, "ωB97M(2)": 79.8, "CCSD(T)": 79.3}, {"member": "NbCl5(thf) (L = thf, tetrahydrofuran)", "ωB97M-V": 95.9, "PBE0-D3(BJ)": 86.5, "r²SCAN-D4": 88.6, "ωB97M(2)": 99.9, "CCSD(T)": 99.2}, {"member": "NbCl5(SMe2) (L = SMe2, dimethyl sulfide)", "ωB97M-V": 83.5, "PBE0-D3(BJ)": 85.7, "r²SCAN-D4": 80.6, "ωB97M(2)": 88.8, "CCSD(T)": 86.4}], "agreement": {"margin": 4.0, "all methods": {"on_each_member's_sign": {"agree": 15, "disagree": 0}, "on_each_pair's_order": {"agree": 96, "disagree": 0, "too_close_to_tell": 9}}, "PBE0-D3(BJ) against ωB97M-V": {"on_each_member's_sign": {"agree": 15, "disagree": 0}, "on_each_pair's_order": {"agree": 97, "disagree": 0, "too_close_to_tell": 8}, "mean_difference": -1.57, "mean_absolute_difference_as_percent_of_the_mean_size": 6.8, "mean_absolute_difference_in_changes_between_members_as_percent_of_their_mean_size": 18.8}, "r²SCAN-D4 against ωB97M-V": {"on_each_member's_sign": {"agree": 15, "disagree": 0}, "on_each_pair's_order": {"agree": 98, "disagree": 0, "too_close_to_tell": 7}, "mean_difference": -4.16, "mean_absolute_difference_as_percent_of_the_mean_size": 6.5, "mean_absolute_difference_in_changes_between_members_as_percent_of_their_mean_size": 12.1}, "ωB97M(2) against ωB97M-V": {"on_each_member's_sign": {"agree": 15, "disagree": 0}, "on_each_pair's_order": {"agree": 101, "disagree": 0, "too_close_to_tell": 4}, "mean_difference": 4.25, "mean_absolute_difference_as_percent_of_the_mean_size": 5.3, "mean_absolute_difference_in_changes_between_members_as_percent_of_their_mean_size": 6.1}, "CCSD(T) against ωB97M-V": {"on_each_member's_sign": {"agree": 15, "disagree": 0}, "on_each_pair's_order": {"agree": 101, "disagree": 0, "too_close_to_tell": 4}, "mean_difference": 2.53, "mean_absolute_difference_as_percent_of_the_mean_size": 3.8, "mean_absolute_difference_in_changes_between_members_as_percent_of_their_mean_size": 8.0}}}, {"quantity": "the length of the bond that breaks, in Å", "methods_and_checks": ["Relaxed in PBE0-D3(BJ), in the DFT code. On 33 measured gas-phase bond lengths, PBE0-D3(BJ) is off by a mean of 0.009 Å (0.5%), and passes the marks that were set beforehand."], "members": [{"member": "NbCl5(CO) (L = CO, carbonyl)", "PBE0-D3(BJ)": 2.376}, {"member": "NbCl5(PH3) (L = PH3, phosphine)", "PBE0-D3(BJ)": 2.704}, {"member": "NbCl5(PMe3) (L = PMe3, trimethylphosphine)", "PBE0-D3(BJ)": 2.696}, {"member": "NbCl5(AsH3) (L = AsH3, arsine)", "PBE0-D3(BJ)": 2.823}, {"member": "NbCl5(NH3) (L = NH3, ammine)", "PBE0-D3(BJ)": 2.339}, {"member": "NbCl5(NH2Me) (L = NH2Me, methylamine)", "PBE0-D3(BJ)": 2.347}, {"member": "NbCl5(NHMe2) (L = NHMe2, dimethylamine)", "PBE0-D3(BJ)": 2.399}, {"member": "NbCl5(NMe3) (L = NMe3, trimethylamine)", "PBE0-D3(BJ)": 2.528}, {"member": "NbCl5(py) (L = py, pyridine)", "PBE0-D3(BJ)": 2.375}, {"member": "NbCl5(NCMe) (L = NCMe, acetonitrile)", "PBE0-D3(BJ)": 2.299}, {"member": "NbCl5(OH2) (L = OH2, aqua)", "PBE0-D3(BJ)": 2.328}, {"member": "NbCl5(OMe2) (L = OMe2, dimethyl ether)", "PBE0-D3(BJ)": 2.317}, {"member": "NbCl5(thf) (L = thf, tetrahydrofuran)", "PBE0-D3(BJ)": 2.244}, {"member": "NbCl5(SMe2) (L = SMe2, dimethyl sulfide)", "PBE0-D3(BJ)": 2.752}]}]}